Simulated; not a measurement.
{"formula": "NiTaO4", "space_group": "I4_1md", "property": "infrared spectrum", "method": {"name": "r²SCAN+U (U = 2.4 eV on Ni), from the harmonic vibrations at Γ and the Born charges, with those charges from Berry phases, and with the electronic permittivity in HSE06", "program": "dft", "known_error": "In our tests of r²SCAN on 200 measured infrared and Raman lines of 41 crystals, half of the frequencies were within 1.6% and nine in ten within 7%, soft ones worst, but no intensity was compared with a measurement; none of those tests was on a magnet."}, "notes": ["In our tests HSE06's electronic permittivity was 5% below the measured one in MnO, and 7 to 25% below PBEsol+U's in four oxides.", "By symmetry, the optical modes are 6B1 + 2B2, seen in Raman spectra alone; 5A1 + 9E, seen in both Raman and infrared spectra; and 2A2, seen in neither.", "Only a few kinds of bond are examined in naming a mode's motion, so it may also stretch others.", "The lines are at their harmonic, transverse frequencies. Stability away from Γ wasn't calculated. Intensities are areas, averaged over directions and for a mole of the formula as it's written. A relative one has the largest as 100, and is null where symmetry forbids the line. Brackets give the direction of the field that is absorbed. Only the main shares of the kinetic energy are given.", "The values leave out spin–orbit coupling.", "The remaining notes are on the crystal's structure and ground state.", "In our tests on oxides, the gap in r²SCAN with a U missed measured ones by 0.5 eV on average, and was about as often too wide as too narrow.", "r²SCAN+U can choose the wrong magnetic order, or give one to a crystal that really has none."], "values": {"infrared_active_lines": 14, "strongest_line_cm-1": 405, "its_intensity_km_per_mol": 1780, "total_intensity_km_per_mol": 6533, "highest_polar_longitudinal_frequency_cm-1": 773, "lines": [{"frequency_cm-1": 107, "symmetry": "E (⊥ c)", "relative_intensity": 19, "raman_active": true, "kinetic_energy": "Ta 49%, O 27%, Ni 24%"}, {"frequency_cm-1": 126, "symmetry": "B1", "relative_intensity": null, "raman_active": true, "kinetic_energy": "Ta 86%"}, {"frequency_cm-1": 136, "symmetry": "B2", "relative_intensity": null, "raman_active": true, "kinetic_energy": "O 100%"}, {"frequency_cm-1": 161, "symmetry": "E (⊥ c)", "relative_intensity": 23, "raman_active": true, "kinetic_energy": "Ta 54%, O 26%, Ni 20%"}, {"frequency_cm-1": 248, "symmetry": "E (⊥ c)", "relative_intensity": 22, "raman_active": true, "kinetic_energy": "O 54%, Ni 45%"}, {"frequency_cm-1": 259, "symmetry": "E (⊥ c)", "relative_intensity": 3, "raman_active": true, "kinetic_energy": "Ni 38%, Ta 31%, O 31%"}, {"frequency_cm-1": 269, "symmetry": "A2", "relative_intensity": null, "raman_active": false, "kinetic_energy": "O 100%"}, {"frequency_cm-1": 274, "symmetry": "A1 (∥ c)", "relative_intensity": 41, "raman_active": true, "kinetic_energy": "Ta 37%, Ni 32%, O 31%"}, {"frequency_cm-1": 278, "symmetry": "B2", "relative_intensity": null, "raman_active": true, "kinetic_energy": "O 100%"}, {"frequency_cm-1": 294, "symmetry": "B1", "relative_intensity": null, "raman_active": true, "kinetic_energy": "Ni 67%, O 24%"}, {"frequency_cm-1": 305, "symmetry": "E (⊥ c)", "relative_intensity": 25, "raman_active": true, "kinetic_energy": "O 70%, Ni 30%"}, {"frequency_cm-1": 404, "symmetry": "A2", "relative_intensity": null, "raman_active": false, "kinetic_energy": "O 100%"}, {"frequency_cm-1": 405, "symmetry": "A1 (∥ c)", "relative_intensity": 100, "raman_active": true, "kinetic_energy": "O 89%", "motion": "stretches Ni–O and Ta–O"}, {"frequency_cm-1": 421, "symmetry": "E (⊥ c)", "relative_intensity": 0, "raman_active": true, "kinetic_energy": "O 91%", "motion": "stretches Ni–O"}, {"frequency_cm-1": 464, "symmetry": "B1", "relative_intensity": null, "raman_active": true, "kinetic_energy": "O 98%", "motion": "stretches Ni–O"}, {"frequency_cm-1": 468, "symmetry": "A1 (∥ c)", "relative_intensity": 21, "raman_active": true, "kinetic_energy": "O 61%, Ni 39%", "motion": "stretches Ni–O"}, {"frequency_cm-1": 494, "symmetry": "B1", "relative_intensity": null, "raman_active": true, "kinetic_energy": "O 78%, Ni 22%", "motion": "stretches Ni–O"}, {"frequency_cm-1": 508, "symmetry": "E (⊥ c)", "relative_intensity": 4, "raman_active": true, "kinetic_energy": "O 96%", "motion": "stretches Ni–O"}, {"frequency_cm-1": 549, "symmetry": "E (⊥ c)", "relative_intensity": 61, "raman_active": true, "kinetic_energy": "O 86%", "motion": "stretches Ta–O"}, {"frequency_cm-1": 596, "symmetry": "E (⊥ c)", "relative_intensity": 26, "raman_active": true, "kinetic_energy": "O 99%", "motion": "stretches Ta–O"}, {"frequency_cm-1": 621, "symmetry": "B1", "relative_intensity": null, "raman_active": true, "kinetic_energy": "O 96%", "motion": "stretches Ta–O"}, {"frequency_cm-1": 626, "symmetry": "A1 (∥ c)", "relative_intensity": 7, "raman_active": true, "kinetic_energy": "O 99%", "motion": "stretches Ta–O"}, {"frequency_cm-1": 736, "symmetry": "A1 (∥ c)", "relative_intensity": 15, "raman_active": true, "kinetic_energy": "O 98%", "motion": "stretches Ta–O"}, {"frequency_cm-1": 849, "symmetry": "B1", "relative_intensity": null, "raman_active": true, "kinetic_energy": "O 100%", "motion": "stretches Ta–O"}]}, "structure": {"cell": {"a": 6.614, "c": 5.885}, "sites": [["Ni", "4a", 0, 0, 0], ["Ta", "4a", 0, 0, 0.4958], ["O", "8b", 0, 0.1905, 0.2457], ["O", "8b", 0, 0.1975, 0.7545]], "relaxed_in": "r²SCAN+U (U = 2.4 eV on Ni)", "starting_structure": "a calculated one from the Alexandria database"}, "ground_state": {"method": "r²SCAN+U", "program": "dft", "energy_above_hull_meV_per_atom": 90, "magnetic_order": "ferromagnetic"}, "notes_on_the_results": {"notes": ["The Born charges, as means over directions and each element's atoms, are 1.83 for Ni, 7.37 for Ta and −2.30 for O. A line's dipole needn't follow from the mean Born charges, since their principal values run from 0.73 to 2.40 for Ni, from 4.15 to 9.97 for Ta and from −4.30 to −0.89 for O."]}, "run_times": {"this_property": ["r²SCAN+U finite-difference Γ-point phonons with their ground state (12 atoms, 192 k-points, spin-polarised): 7.1 min on 16 vCPUs (AMD EPYC).", "r²SCAN+U single point with Berry-phase polarisation (12 atoms, 7×7×7 k-mesh, spin-polarised): 99 s on 4 vCPUs (AMD EPYC).", "r²SCAN+U single point with Berry-phase polarisation, 14 runs (12 atoms, 7×7×7 k-mesh, spin-polarised): 48 s to 1.9 min each on 16 vCPUs (AMD EPYC), summing to 18 min.", "HSE06 single point (12 atoms, 4×4×4 k-mesh, spin-polarised): 75 s on 16 vCPUs (AMD EPYC).", "HSE06 DFPT permittivity and Born charges with their ground state (12 atoms, 4×4×4 k-mesh, 4×4×4 k-mesh for the field's response in a reduced basis, 384-point k-mesh for the sum of the electric susceptibility, 3×3×3 k-mesh for the exact exchange in that response, spin-polarised): 25 min on 32 vCPUs (AMD EPYC).", "Together these used 20 vCPU-hours."]}}